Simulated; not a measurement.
{"formula": "CaYTeSe", "space_group": "R3m", "property": "electric field gradients and quadrupole couplings", "method": {"name": "r²SCAN+rVV10", "program": "dft", "known_error": "In our tests on 74 crystals, 83 quadrupole couplings of various elements lay typically 10% from the measured ones, and within 25% four times in five, though small ones can be far off."}, "notes": ["The gradients are for atoms at rest. Vzz is the tensor's principal value of largest size. A coupling is the size of eQVzz/h, for the isotope's tabulated quadrupole moment Q (Stone, IAEA, INDC(NDS)-0833, 2021).", "Spin–orbit coupling is left out, which can move the gradients at and beside Te. In our tests it moved some heavy elements' by next to nothing, and Bi's in Bi₂Se₃ by over half."], "caution": "Some of these results are doubtful; see the notes after them.", "structure": {"cell": {"a": 4.213, "c": 21.202}, "sites": [["Ca", "3a", 0, 0, 0], ["Y", "3a", 0, 0, 0.4857], ["Te", "3a", 0, 0, 0.2409], ["Se", "3a", 0, 0, 0.7434]], "relaxed_in": "r²SCAN+rVV10", "starting_structure": "a calculated one from the Alexandria database"}, "values": {"sites": {"Ca": {"Vzz_1e21_V_per_m2": -0.02}, "Y": {"Vzz_1e21_V_per_m2": -0.35, "asymmetry": 0.0}, "Te": {"Vzz_1e21_V_per_m2": 4.44, "asymmetry": 0.0}, "Se": {"Vzz_1e21_V_per_m2": -1.73, "asymmetry": 0.0}}}, "ground_state": {"method": "r²SCAN+rVV10", "program": "dft", "energy_above_hull_meV_per_atom": 57, "magnetic_order": "none"}, "notes_on_the_results": {"notes": ["At Y, Te and Se, a coarser mesh of k-points may change the gradient by up to a quarter, or by 0.04 × 10²¹ V/m² where it is small.", "At Ca the asymmetry comes out as 0.00, with Vzz along c, and 43Ca's coupling and highest NQR line as 0.019 and 0.004 MHz. Only Vzz is given as a value, and it shows only that the gradient is near zero, since in a metal so small a one may be mostly the k-mesh's noise."]}, "run_times": {"this_property": ["r²SCAN+rVV10 single point with electric field gradients, 2 runs (4 atoms): 19 s (4,000 k-points) and 33 s (10,584 k-points) on 16 vCPUs (AMD EPYC)."]}}